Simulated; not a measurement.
{"formula": "Na3Li2RuO6", "space_group": "C2/m", "property": "plasma frequency and Fermi velocity", "method": {"name": "r²SCAN", "program": "The DFT code and BoltzTraP2 26.3.1", "known_error": "In our tests on 28 metals, its plasma frequencies missed the measured ones by 13% in the median and were mostly too high, most of all in the magnets Fe and FeSn, at 1.7 and 2.6 times the measured."}, "notes": ["BoltzTraP2 interpolated the bands from 1241 irreducible k-points. The sums over the Fermi surface are at 300 K, without spin–orbit coupling. The plasma frequency is Drude's, unscreened. All electrons are taken to have one mean free path λ, which isn't calculated. Correlations that make electrons heavier are left out.", "These are the figures of the magnetic order that is given, and can change much with that order.", "The remaining notes are on the crystal's structure and ground state.", "Without a U, r²SCAN can turn an insulating oxide or halide with moments into a metal.", "r²SCAN can give a metal moments that are too large, or that the real one lacks, and can choose the wrong order."], "caution": "The crystal's structure or ground state is in some doubt; see the notes after the results.", "values": {"plasma_frequency_eV": 0.97, "rms_fermi_velocity_1e5_m_per_s": 1.14, "resistivity_times_mean_free_path_1e-16_ohm_m2": 64.9, "lowest_plasma_frequency_eV": 0.84, "highest_plasma_frequency_eV": 1.12, "resistivity_times_mean_free_path_along_best_axis_1e-16_ohm_m2": 52.1, "resistivity_times_mean_free_path_along_worst_axis_1e-16_ohm_m2": 76.9, "spin_polarisation_of_current_percent": 100}, "structure": {"cell": {"a": 5.216, "b": 9.043, "c": 5.484, "beta": 108.36}, "sites": [["Na", "2a", 0, 0, 0], ["Na", "4g", 0, 0.3224, 0], ["Li", "4h", 0, 0.1693, 0.5], ["Ru", "2d", 0, 0.5, 0.5], ["O", "4i", 0.2727, 0, 0.7058], ["O", "8j", 0.2197, 0.349, 0.7057]], "relaxed_in": "r²SCAN", "starting_structure": "a calculated one from the Alexandria database"}, "ground_state": {"method": "r²SCAN", "program": "dft", "energy_above_hull_meV_per_atom": 25, "magnetic_order": "ferromagnetic"}, "notes_on_the_results": {"notes": ["The plasma frequency is 1.12 eV at 8° from a, 0.91 along b and 0.84 at 8° from the normal to the ab plane, with a root mean square of 0.97.", "The resistivity times λ is 52.1 × 10⁻¹⁶ Ω m² at 2° from the normal to the bc plane, 71.4 along b and 76.9 at 2° from c, with a harmonic mean of 64.9.", "The mean plasma frequency is 0.97 eV for the majority spin and 0.00 eV for the minority spin, which add in squares. In these sums the two spins have 0.28 and 0.00 states per eV and atom. With one relaxation time, the current's spin polarisation is 100%, in favour of the majority spin.", "The remaining notes are on the crystal's structure and ground state.", "The ground state's Fermi level lies about 0.5 eV above a gap of about 0.3 eV, with 1 electron between them for every 12 atoms.", "The ground state leaves out spin–orbit coupling, which is strong on Ru, and can change or remove the moments, and with them the order and any gap."]}, "run_times": {"this_property": ["r²SCAN single point with band energies, 6 runs (12 atoms, 800 k-points, spin-polarised): from 24 s (bands at 504 k-points) to 78 s (bands at 320 k-points) on 16 vCPUs, summing to 4.5 min.", "BoltzTraP2, band interpolation and Boltzmann transport, 3 runs (12 atoms, 4 bands): from 5 s (185 irreducible k-points) to 7 s (1,241 irreducible k-points) on 4 vCPUs, summing to 18 s.", "Together these used 73 vCPU-minutes."]}}